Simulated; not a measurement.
{"material": "amorphous SiO₂/largely crystalline HfO₂ with an oxide layer of 50% Ba and 50% W", "family": "dipole layers between amorphous silica and largely crystalline hafnia", "design": {"dopant": "Ba", "codopant": "W", "share": 50}, "added_cations_1e14_per_cm2": {"Ba": 3.63, "W": 3.63}, "method": "Learned potentials made this structure. NEP89 quenched the two films, and PET-MAD relaxed them, and then, with every mass set to 25 u, melted the middle of the stack at 5000 K, held it at 3200 K for 4.5 ps, cooled it to 1400 K in 9 ps and then to 100 K, and relaxed it. r²SCAN at 500 eV (PAW, Γ point, dipole correction) then relaxed it for up to 12 steps, towards 0.12 eV/Å. Atoms tagged 0 stayed where the potentials put them, and those tagged 2 moved as one body. The undoped stacks' and crystalline oxides' values were calculated beforehand in the DFT code, with the same PAW files. A threshold shift is the vacuum step of a blank, which is the same stack with a layer of HfO₂, less this stack's.", "check_against_measurements": "This method missed its check: for six elements, differences between mean shifts were 0.32 V off, where 0.25 was allowed and predicting no change gives 0.44. That supports a large change's direction, and not its size. The other quantities are unchecked. No measured shift was compared for Ba. No measured shift was compared for W.", "limits": "There is no silicon channel, gate metal or fixed charge, and the layer was put at the interface by hand. The potentials have no explicit long-range electrostatics. PET-MAD's energies favour large dipoles more than r²SCAN's do, so it probably exaggerates differences between layers. The slab's free faces can set its gap. The melt's height is fixed by an assumed volume for each oxide, which the added thickness mostly repeats.", "note": "This is one small glass. Its step scatters from glass to glass by 0.6 to 1.2 V, depending on the layer, so only the mean of many is a prediction. A state's shares are as the DFT code divides it among the atoms, and another division would give other shares.", "zero_of_the_shifts": "The blank only adds HfO₂ to HfO₂, which should shift nothing, yet its vacuum step lies 0.26 ± 0.05 V from that of the stack with no layer, for an unknown cause. So the zero of these shifts is unsure by about that much, and those from the blank were mostly more negative than the measured ones.", "threshold_shift_of_all_cells_V": {"mean": -0.804, "standard_error": 0.086, "cells": 128, "mean_from_the_stack_with_no_layer": -0.54}, "r2SCAN": {"vacuum_step_hafnia_less_silica_eV": -1.177, "slab_gap_eV": 3.351, "highest_filled_state_shares": {"O": 0.95, "Si": 0.02, "Hf": 0.01, "Ba": 0.01, "W": 0.0}, "lowest_empty_state_shares": {"O": 0.4, "Si": 0.0, "Hf": 0.05, "Ba": 0.01, "W": 0.54}, "threshold_shift_V": -0.6, "largest_force_left_eV_per_angstrom": 0.104, "dopants": {"Ba": {"effective_coordination_number": 5.25, "oxygen_bond_angstrom": 2.724, "share_of_its_oxygens_on_Si": 0.2, "share_of_its_oxygens_on_Hf": 0.65}, "W": {"effective_coordination_number": 4.54, "oxygen_bond_angstrom": 1.843, "share_of_its_oxygens_on_Si": 0.21, "share_of_its_oxygens_on_Hf": 0.42}}, "Si_O_Si_bridges": 42, "oxygens_on_one_Si": 12, "O_O_bonds": 0}, "structure_from_the_learned_potentials": {"cell_angstrom": [10.5, 10.5, 31.0], "elements": "O O Si O Si Si Si O O O O Si O O O O O O O Si O Si O Si O Si Si O O Si O Si O O O O O Si O O Si O Si Si O O Si O O O O Si Si O O O Si O Si O O O O O O O O Si O Si Si O O O O O Hf O O Hf Hf Hf O O Hf O O O O O Hf O O Hf Hf Hf Hf O O O O O Hf O Hf O O O Hf O O O O O O O Hf Hf Hf Hf Hf O Hf Hf O O O O O O Hf O O Hf O O O Hf O O Hf O O O Ba O O O O W O O O O Ba W O W W O O Ba O O O O Ba O", "tags": "101011100100100101101010100100100100001110111010000001001110011101100010112121111111211222211212121111211221211222221111112121111111211112211111111111111111111111111111", "positions_angstrom": [[3.409, 1.222, 10.156], [4.858, 1.587, 7.809], [4.932, 6.806, 9.688], [4.294, 5.002, 6.887], [0.003, 2.565, 12.039], [3.143, 1.89, 11.635], [6.164, 4.563, 17.658], [9.667, 4.363, 6.292], [8.791, 8.791, 8.435], [4.409, 2.47, 18.531], [9.619, 6.216, 7.955], [8.195, 3.984, 6.913], [4.037, 5.749, 10.493], [8.882, 0.385, 5.34], [7.023, 5.058, 6.556], [9.966, 3.324, 10.692], [2.601, 3.229, 6.076], [6.345, 1.442, 12.851], [7.649, 2.189, 10.63], [2.325, 1.642, 6.177], [9.55, 4.834, 15.467], [7.65, 1.052, 6.186], [3.6, 7.196, 14.934], [9.894, 7.629, 8.691], [5.613, 9.338, 12.841], [5.708, 5.776, 7.144], [1.197, 8.036, 6.416], [7.959, 2.272, 14.988], [0.794, 8.129, 8.013], [0.125, 5.529, 6.861], [5.688, 8.007, 10.505], [8.999, 10.402, 8.441], [2.305, 1.253, 7.78], [3.864, 3.305, 11.609], [0.942, 1.291, 5.434], [7.701, 0.554, 7.738], [5.988, 5.991, 8.732], [3.509, 1.893, 8.686], [7.581, 9.863, 11.367], [7.303, 7.19, 12.281], [4.074, 4.91, 11.888], [0.524, 9.231, 5.563], [6.574, 8.589, 11.745], [5.211, 0.336, 13.383], [0.0, 3.491, 13.323], [8.339, 3.732, 8.509], [0.403, 4.439, 14.642], [3.242, 3.494, 8.696], [4.696, 9.592, 7.252], [5.389, 7.23, 6.483], [7.774, 2.646, 6.133], [4.857, 0.524, 6.551], [4.173, 8.086, 7.16], [7.829, 4.935, 10.771], [3.883, 7.493, 8.654], [3.593, 0.827, 5.568], [8.438, 3.57, 10.118], [2.567, 6.14, 22.916], [7.18, 5.551, 12.132], [1.544, 5.079, 7.521], [6.196, 0.616, 5.653], [1.51, 1.894, 11.858], [3.059, 5.312, 12.998], [10.202, 7.58, 10.241], [0.556, 6.672, 5.795], [9.384, 0.413, 9.91], [0.922, 5.904, 14.109], [10.387, 0.167, 5.92], [2.803, 8.039, 6.299], [2.924, 4.26, 7.291], [8.376, 0.785, 11.14], [10.269, 0.291, 7.531], [4.971, 2.643, 22.361], [8.42, 1.072, 22.801], [6.05, 4.501, 23.836], [5.065, 7.876, 19.68], [1.775, 6.247, 24.813], [5.013, 6.304, 22.257], [1.653, 4.586, 20.69], [1.397, 6.5, 21.053], [5.412, 6.003, 20.104], [5.394, 2.644, 20.24], [9.72, 2.825, 20.664], [8.392, 7.937, 22.864], [9.46, 0.998, 24.59], [1.716, 2.243, 19.253], [9.182, 5.003, 18.558], [6.048, 1.0, 23.843], [8.246, 2.748, 24.937], [3.104, 7.999, 24.774], [6.938, 6.253, 23.218], [7.318, 8.909, 18.894], [4.884, 10.302, 18.166], [1.775, 9.744, 24.816], [3.98, 7.991, 22.933], [6.938, 2.749, 23.218], [1.177, 2.753, 21.063], [8.244, 6.243, 24.933], [9.83, 6.168, 20.842], [0.351, 8.076, 21.817], [1.796, 9.811, 19.249], [7.422, 9.654, 21.236], [9.462, 4.499, 24.578], [2.477, 8.8, 16.956], [5.352, 1.317, 16.801], [3.1, 0.996, 24.764], [0.023, 2.74, 23.874], [8.354, 8.009, 16.611], [6.938, 9.75, 23.221], [8.453, 4.582, 22.811], [2.84, 8.023, 21.228], [8.244, 9.744, 24.943], [0.022, 6.246, 23.877], [0.022, 9.744, 23.886], [6.048, 8.0, 23.844], [0.735, 4.494, 25.65], [4.048, 4.495, 22.933], [3.83, 0.953, 22.796], [1.431, 9.648, 21.202], [8.582, 4.647, 20.433], [3.033, 0.86, 18.659], [6.655, 4.404, 19.278], [9.46, 7.999, 24.586], [9.048, 8.18, 20.848], [3.102, 4.5, 24.762], [4.189, 0.864, 20.547], [3.25, 1.241, 16.719], [2.646, 9.664, 23.032], [0.455, 6.878, 16.828], [7.266, 2.958, 21.224], [9.004, 6.038, 16.887], [5.023, 9.695, 22.203], [0.735, 0.999, 25.66], [8.53, 1.088, 20.609], [7.005, 5.648, 16.816], [9.797, 8.299, 18.955], [9.028, 0.53, 18.705], [1.774, 2.746, 24.811], [0.734, 7.993, 25.658], [1.661, 7.034, 19.114], [5.671, 9.768, 20.026], [4.335, 4.421, 20.76], [10.406, 9.642, 16.965], [2.545, 2.987, 22.891], [2.238, 4.445, 17.767], [1.377, 8.638, 13.96], [6.285, 3.087, 17.056], [7.21, 0.049, 16.761], [5.456, 3.303, 14.678], [6.918, 2.972, 13.844], [3.76, 0.835, 12.725], [5.648, 5.074, 12.285], [6.669, 1.095, 19.724], [2.948, 7.71, 12.123], [5.257, 7.96, 16.719], [1.027, 8.28, 17.815], [7.25, 6.273, 21.024], [2.336, 7.117, 13.706], [8.481, 9.609, 17.638], [9.937, 10.149, 20.979], [7.804, 4.567, 13.298], [1.481, 9.119, 10.779], [1.888, 1.006, 21.781], [4.804, 5.434, 18.063], [9.456, 1.277, 12.292], [5.123, 0.351, 14.975], [1.426, 0.514, 15.13], [1.381, 3.565, 15.548]]}, "structure_after_r2SCAN": {"cell_angstrom": [10.5, 10.5, 31.0], "elements": "O O Si O Si Si Si O O O O Si O O O O O O O Si O Si O Si O Si Si O O Si O Si O O O O O Si O O Si O Si Si O O Si O O O O Si Si O O O Si O Si O O O O O O O O Si O Si Si O O O O O Hf O O Hf Hf Hf O O Hf O O O O O Hf O O Hf Hf Hf Hf O O O O O Hf O Hf O O O Hf O O O O O O O Hf Hf Hf Hf Hf O Hf Hf O O O O O O Hf O O Hf O O O Hf O O Hf O O O Ba O O O O W O O O O Ba W O W W O O Ba O O O O Ba O", "tags": "101011100100100101101010100100100100001110111010000001001110011101100010112121111111211222211212121111211221211222221111112121111111211112211111111111111111111111111111", "positions_angstrom": [[3.429, 1.24, 10.162], [4.858, 1.587, 7.809], [4.938, 6.823, 9.687], [4.294, 5.002, 6.887], [0.009, 2.587, 12.039], [3.136, 1.895, 11.638], [6.088, 4.52, 17.686], [9.667, 4.363, 6.292], [8.791, 8.791, 8.435], [4.311, 2.415, 18.58], [9.619, 6.216, 7.955], [8.195, 3.984, 6.913], [4.086, 5.75, 10.516], [8.882, 0.385, 5.34], [7.023, 5.058, 6.556], [9.976, 3.337, 10.686], [2.601, 3.229, 6.076], [6.29, 1.52, 12.893], [7.646, 2.228, 10.647], [2.325, 1.642, 6.177], [9.576, 4.837, 15.475], [7.65, 1.052, 6.186], [3.584, 7.454, 14.814], [9.894, 7.629, 8.691], [5.61, 9.391, 12.846], [5.708, 5.776, 7.144], [1.197, 8.036, 6.416], [7.865, 2.362, 15.026], [0.794, 8.129, 8.013], [0.125, 5.529, 6.861], [5.698, 8.028, 10.504], [8.999, 10.402, 8.441], [2.305, 1.253, 7.78], [3.828, 3.321, 11.64], [0.942, 1.291, 5.434], [7.701, 0.554, 7.738], [5.988, 5.991, 8.732], [3.509, 1.893, 8.686], [7.576, 9.899, 11.382], [7.268, 7.213, 12.31], [4.12, 4.91, 11.903], [0.524, 9.231, 5.563], [6.562, 8.621, 11.755], [5.194, 0.382, 13.406], [0.031, 3.524, 13.311], [8.339, 3.732, 8.509], [0.431, 4.458, 14.644], [3.242, 3.494, 8.696], [4.696, 9.592, 7.252], [5.389, 7.23, 6.483], [7.774, 2.646, 6.133], [4.857, 0.524, 6.551], [4.173, 8.086, 7.16], [7.867, 4.973, 10.764], [3.883, 7.493, 8.654], [3.593, 0.827, 5.568], [8.45, 3.598, 10.119], [2.445, 6.133, 22.975], [7.222, 5.569, 12.136], [1.544, 5.079, 7.521], [6.196, 0.616, 5.653], [1.501, 1.893, 11.837], [3.172, 5.376, 13.058], [10.151, 7.567, 10.248], [0.556, 6.672, 5.795], [9.365, 0.433, 9.909], [0.967, 5.917, 14.101], [10.387, 0.167, 5.92], [2.803, 8.039, 6.299], [2.924, 4.26, 7.291], [8.367, 0.819, 11.145], [10.269, 0.291, 7.531], [4.847, 2.626, 22.422], [8.299, 1.059, 22.854], [5.928, 4.482, 23.887], [4.979, 7.833, 19.715], [1.653, 6.229, 24.864], [4.89, 6.279, 22.305], [1.522, 4.566, 20.827], [1.267, 6.488, 21.112], [5.306, 5.96, 20.145], [5.273, 2.608, 20.298], [9.598, 2.802, 20.708], [8.265, 7.923, 22.91], [9.338, 0.98, 24.641], [1.629, 2.227, 19.332], [9.098, 4.984, 18.592], [5.926, 0.982, 23.894], [8.124, 2.73, 24.988], [2.982, 7.98, 24.825], [6.816, 6.235, 23.268], [7.268, 8.858, 19.005], [4.768, 10.242, 18.245], [1.653, 9.726, 24.867], [3.854, 7.967, 22.986], [6.816, 2.731, 23.269], [1.05, 2.724, 21.125], [8.122, 6.224, 24.984], [9.697, 6.17, 20.878], [0.223, 8.058, 21.885], [1.662, 9.78, 19.307], [7.302, 9.652, 21.302], [9.34, 4.48, 24.629], [2.376, 8.782, 17.0], [5.27, 1.25, 16.884], [2.978, 0.978, 24.815], [-0.099, 2.722, 23.925], [8.262, 7.958, 16.695], [6.816, 9.732, 23.272], [8.343, 4.556, 22.862], [2.719, 8.012, 21.274], [8.121, 9.726, 24.994], [-0.1, 6.228, 23.928], [-0.1, 9.726, 23.937], [5.925, 7.982, 23.896], [0.613, 4.475, 25.701], [3.922, 4.477, 22.984], [3.708, 0.936, 22.857], [1.303, 9.626, 21.272], [8.482, 4.625, 20.466], [2.92, 0.816, 18.718], [6.566, 4.374, 19.307], [9.338, 7.98, 24.637], [8.917, 8.179, 20.892], [2.98, 4.482, 24.813], [4.052, 0.834, 20.609], [3.158, 1.171, 16.782], [2.534, 9.644, 23.092], [0.365, 6.874, 16.877], [7.139, 2.939, 21.275], [8.943, 5.986, 16.904], [4.908, 9.669, 22.253], [0.613, 0.98, 25.71], [8.406, 1.073, 20.648], [6.943, 5.576, 16.822], [9.729, 8.309, 19.011], [8.931, 0.52, 18.756], [1.652, 2.727, 24.862], [0.612, 7.975, 25.709], [1.562, 6.992, 19.166], [5.555, 9.723, 20.089], [4.212, 4.391, 20.795], [10.308, 9.608, 17.009], [2.43, 2.958, 22.949], [2.172, 4.39, 17.815], [1.267, 8.649, 13.748], [6.162, 3.041, 17.08], [7.112, -0.024, 16.851], [5.424, 3.509, 14.672], [6.863, 3.079, 13.858], [3.735, 0.84, 12.734], [5.713, 4.987, 12.264], [6.54, 1.061, 19.774], [2.905, 7.698, 12.004], [5.239, 7.909, 16.76], [0.942, 8.258, 17.886], [7.123, 6.216, 21.088], [2.337, 7.16, 13.612], [8.417, 9.56, 17.723], [9.807, 10.133, 21.041], [7.859, 4.627, 13.318], [1.236, 9.211, 11.015], [1.738, 0.98, 21.859], [4.733, 5.404, 18.086], [9.462, 1.296, 12.29], [5.08, 0.407, 14.998], [1.385, 0.409, 15.178], [1.41, 3.584, 15.546]]}, "run_times": ["melt and quench of 2 cells with the learned potential PET-MAD, 64 runs (168 atoms): 2,217 to 6,016 s each on 4 vCPUs (AMD EPYC, Intel Xeon).", "r²SCAN relaxation, 128 runs (168 atoms): 144 to 1,282 s each on 16 vCPUs (AMD EPYC, Intel Xeon).", "HSE06 single point, 4 runs (168 atoms): 447 to 1,241 s each on 16 vCPUs (AMD EPYC, Intel Xeon)."]}